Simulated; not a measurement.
{"material": "R-3c Ga₂O₃(01-12) on Pnma NiSi(001)", "what": "A dielectric film's permittivity, and the inverse capacitance of its ideal interface, calculated in r²SCAN+rVV10", "check_against_measurements": "The interface capacitance from this method failed its check against measurements, so it is only an ideal, abrupt interface's and shouldn't be taken for a real device's. On six measured capacitors it did worse than guessing, being about 60 m²/F too low for two of amorphous Al₂O₃, for which sapphire stood in, and from 7 too low to 9 too high for the others. The permittivities were far better than guessing, but also missed the bars that were set beforehand: the static one through a few crystals with soft modes, and the electronic one narrowly.", "cell": {"method": "Both lattices are from r²SCAN+rVV10 in VASP, and the electrode is strained to fit the film. This is the pair's smallest fit, whose faces needn't be those that would grow. The learned potential PET-MAD, with D3's dispersion, relaxed 32 placings and chose the endings and how the two lie. r²SCAN+rVV10 in our DFT code then relaxed the stack to 0.01 eV/Å, within any symmetry that it nearly had, and with the electrode's last 3 Å held where that potential left it. The DFT runs have no spin. It wasn't searched for unstable modes, and nothing tests whether the two would react.", "film": {"bulk_lattice_lengths_A": [4.985, 4.985, 13.421], "atoms": 120, "thickness_between_outer_atoms_A": 20.4, "plane_at_the_interface_before_relaxing": "4 Ga and 4 O"}, "electrode": {"bulk_lattice_lengths_A": [5.109, 3.329, 5.567], "atoms": 60, "thickness_between_outer_atoms_A": 12.4, "plane_at_the_interface_before_relaxing": "3 Si", "strain_in_the_plane": "+4.1% and −0.1%"}, "shortest_distance_across": "1.66 Å, from the electrode's Si to the film's O"}, "definitions": "The permittivity is along the film's normal. For a film of thickness t, 1/C per area is t/(ε ε₀) plus this one interface's inverse capacitance, and a capacitor's other interface adds its own. t counts from where the film would begin if all its atoms had the density of its middle, and each Å by which that plane is moved into the film adds 11.29/ε m²/F. A negative value only means that the film acts thinner than t. The added oxide thickness is the same quantity in Å of SiO₂. The electrode's imperfect screening is included. A small part of that, the Fermi level's rise within its bands, was worked out from its levels outside the program. Here t counts from 0.92 Å above the electrode's highest atom. Our DFT code's own output counts t from the input's dielectric_boundary, midway between the two sides, and lacks that small part, so it prints another value.", "with_relaxed_ions": {"method": "r²SCAN+rVV10, on 5×3 k-points with 0.15 eV of Gaussian smearing. A charged sheet over the film draws in 3×10¹² electrons per cm², and the values come from a straight line through the potential's change in the film. The ions relax in its field, at 0 K, with the film free along its normal and in shear but clamped in its plane. Constant forces cancel those that the first relaxation left.", "program": "Our DFT code (PAW, 500 eV)", "known_error": "The permittivity was a median of 4% from measurements at room temperature, on 39 crystals, but four of the five measured above 30 came out 18 to 110% too high. The inverse capacitance failed its check, and in trials on about 40 stacks a thicker film, a tighter relaxation or an electrode's finer k-mesh moved it by up to 0.8 m²/F, but for one that then fell into another structure.", "errors_from_the_lines_bend_and_any_leak_alone": {"permittivity": 0.1, "inverse_capacitance_m2_per_F": 0.07}, "static_permittivity": 13.6, "inverse_interface_capacitance_m2_per_F": -1.2, "added_oxide_thickness_A": -0.4}, "with_frozen_ions": {"method": "r²SCAN+rVV10, on 5×3 k-points with 0.15 eV of Gaussian smearing. A charged sheet over the film draws in 3×10¹² electrons per cm², and the values come from a straight line through the potential's change in the film. The ions are frozen.", "program": "Our DFT code (PAW, 500 eV)", "known_error": "The permittivity was 5% too high on average, against 36 measured crystals. This inverse capacitance wasn't compared with measurements. A k-mesh twice as fine moved it by up to 0.3 m²/F on ten electrodes. VASP repeated it within 0.5 on five of the six stacks that had a value in both codes.", "errors_from_the_lines_bend_and_any_leak_alone": {"permittivity": 0.01, "inverse_capacitance_m2_per_F": 0.09}, "electronic_permittivity": 4.03, "inverse_interface_capacitance_m2_per_F": -0.2, "added_oxide_thickness_A": -0.1}, "bulk_crystal": {"method": "The dielectric response of the film's bulk crystal in r²SCAN+rVV10, along the film's normal, at 0 K and in a fixed cell", "program": "our DFT code", "known_error": "Against measurements, the electronic value was 5% too high on average (41 crystals). The static one was a median of 5% off (43), but up to 60% too high where a mode is soft, and over three times too high in rutile.", "pressure_at_this_lattice_GPa": -1.2, "static_permittivity": 13.9, "electronic_permittivity": 4.04}, "structure": {"about": "As relaxed above. The first 120 atoms are the film's.", "cell_in_the_plane_A": [[0.0, 5.32], [-9.971, 0.0]], "symbols": "O O Ga Ga O O Ga Ga O O O O Ga Ga O O Ga Ga O O O O Ga Ga O O Ga Ga O O O O Ga Ga O O Ga Ga O O O O Ga Ga O O Ga Ga O O O O Ga Ga O O Ga Ga O O O O Ga Ga O O Ga Ga O O O O Ga Ga O O Ga Ga O O O O Ga Ga O O Ga Ga O O O O Ga Ga O O Ga Ga O O O O Ga Ga O O Ga Ga O O O O Ga Ga O O Ga Ga O O Si Ni Ni Si Si Ni Ni Si Si Ni Ni Si Si Ni Ni Si Si Ni Ni Si Si Ni Ni Si Si Ni Ni Si Si Ni Ni Si Si Ni Ni Si Si Ni Ni Si Si Ni Ni Si Si Ni Ni Si Si Ni Ni Si Si Ni Ni Si Si Ni Ni Si", "positions_A": "-1.81 1.17 40.32; -0.81 3.83 40.32; -0.23 0.28 39.91; -2.40 2.94 39.91; -3.53 4.42 39.35; -4.09 1.76 39.35; -2.60 0.59 38.54; -10.00 3.25 38.54; -0.84 5.17 38.10; -1.78 2.51 38.10; -4.29 3.40 36.76; -3.32 0.74 36.76; -2.56 2.64 36.38; -0.06 5.30 36.38; -1.05 1.45 35.61; -1.58 4.11 35.61; -0.07 2.92 34.87; -2.55 0.26 34.87; -3.32 2.16 34.54; -4.29 4.82 34.54; -1.80 0.42 33.11; -0.82 3.08 33.11; -0.07 4.98 32.77; -2.56 2.32 32.77; -3.54 3.79 32.01; -4.07 1.13 32.01; -2.56 5.25 31.25; -0.07 2.59 31.25; -0.82 4.50 30.91; -1.80 1.84 30.91; -4.29 2.75 29.49; -3.32 0.09 29.49; -2.56 1.99 29.15; -0.07 4.65 29.16; -1.05 0.80 28.39; -1.58 3.46 28.39; -0.07 2.27 27.63; -2.56 4.93 27.63; -3.32 1.51 27.29; -4.29 4.17 27.29; -1.80 5.09 25.87; -0.83 2.42 25.87; -0.07 4.33 25.54; -2.56 1.67 25.53; -3.53 3.14 24.76; -4.07 0.47 24.76; -2.55 4.61 23.98; -0.07 1.93 24.04; -0.83 3.85 23.69; -1.80 1.17 23.65; -4.25 2.11 22.26; -3.28 4.77 22.19; -2.47 1.37 21.84; -10.07 3.86 21.90; -0.99 0.08 21.09; -1.58 2.84 21.13; -0.02 1.15 19.91; -2.54 4.34 20.26; -3.35 0.87 19.97; -4.44 3.49 19.98; -6.80 1.17 40.32; -5.80 3.83 40.32; -5.22 0.28 39.91; -7.38 2.94 39.91; -8.51 4.42 39.35; -9.07 1.76 39.35; -7.58 0.59 38.54; -5.01 3.25 38.54; -5.83 5.17 38.10; -6.77 2.51 38.10; -9.27 3.40 36.76; -8.31 0.74 36.76; -7.55 2.64 36.38; -5.05 5.30 36.38; -6.03 1.45 35.61; -6.56 4.11 35.61; -5.06 2.92 34.87; -7.54 0.26 34.87; -8.31 2.16 34.54; -9.27 4.82 34.54; -6.79 0.42 33.11; -5.81 3.08 33.11; -5.05 4.98 32.77; -7.54 2.32 32.77; -8.52 3.79 32.02; -9.06 1.13 32.01; -7.54 5.25 31.25; -5.05 2.59 31.25; -5.81 4.49 30.91; -6.79 1.84 30.91; -9.28 2.75 29.49; -8.30 0.09 29.49; -7.55 1.99 29.16; -5.05 4.65 29.16; -6.03 0.80 28.40; -6.56 3.46 28.39; -5.05 2.27 27.64; -7.55 4.93 27.63; -8.30 1.51 27.30; -9.28 4.17 27.30; -6.78 5.09 25.87; -5.80 2.42 25.87; -5.05 4.32 25.54; -7.54 1.68 25.55; -8.51 3.15 24.80; -9.05 0.48 24.80; -7.56 4.61 24.02; -5.05 1.93 24.02; -5.81 3.84 23.70; -6.79 1.19 23.66; -9.31 2.13 22.31; -8.34 4.76 22.27; -7.63 1.45 21.95; -4.99 3.97 21.99; -5.94 0.10 21.21; -6.53 2.82 21.20; -5.02 1.56 20.51; -7.44 4.43 20.56; -8.08 0.89 20.09; -9.01 3.60 19.98; -8.58 0.43 6.00; -6.92 4.23 6.35; -6.92 1.51 7.02; -8.58 3.14 7.47; -6.92 5.08 8.49; -8.59 1.42 9.02; -8.58 4.05 9.70; -6.91 2.38 10.25; -8.58 0.47 11.18; -6.90 4.12 11.71; -6.90 1.49 12.42; -8.54 3.15 13.02; -6.90 5.07 13.83; -8.48 1.42 14.53; -8.39 4.11 15.17; -6.92 2.39 15.95; -8.53 0.56 16.78; -7.00 4.14 17.45; -6.89 1.61 18.15; -8.83 3.10 18.41; -1.93 0.43 6.00; -0.27 4.23 6.35; -0.27 1.51 7.02; -1.93 3.14 7.47; -0.27 5.08 8.49; -1.93 1.42 9.05; -1.93 4.06 9.72; -0.27 2.38 10.30; -1.94 0.47 11.22; -0.26 4.11 11.78; -0.25 1.45 12.47; -1.94 3.11 12.99; -0.20 5.03 13.99; -1.97 1.36 14.44; -1.94 4.04 15.10; -0.25 2.42 15.59; -1.94 0.40 16.61; -0.15 4.21 16.96; -0.44 1.64 17.72; -1.88 3.37 18.14; -5.25 0.43 6.00; -3.59 4.23 6.35; -3.59 1.51 7.02; -5.25 3.14 7.47; -3.59 5.08 8.49; -5.25 1.42 9.01; -5.25 4.05 9.69; -3.60 2.38 10.30; -5.26 0.47 11.16; -3.61 4.11 11.78; -3.64 1.44 12.47; -5.28 3.13 13.06; -3.70 5.02 14.00; -5.32 1.41 14.61; -5.45 4.09 15.21; -3.61 2.34 15.76; -5.29 0.45 16.93; -3.66 4.16 16.99; -3.40 1.51 17.90; -5.11 3.27 18.43"}, "run_times": ["structure search with the learned potential PET-MAD and D3 (180 atoms): 446 s on 16 vCPUs (AMD EPYC).", "r²SCAN+rVV10 relaxation of the stack in our DFT code (180 atoms): 913 s on 32 vCPUs (AMD EPYC).", "r²SCAN+rVV10 gating of the stack with frozen ions in our DFT code (180 atoms): 786 s on 32 vCPUs (AMD EPYC).", "r²SCAN+rVV10 gating of the stack with relaxed ions in our DFT code (180 atoms): 4,354 s on 60 vCPUs (Intel Xeon).", "r²SCAN+rVV10 dielectric response of the bulk crystal in our DFT code (10 atoms): 63 s on 16 vCPUs (AMD EPYC)."]}